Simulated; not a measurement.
{"formula": "Cs6YS4", "space_group": "P6_3mc", "property": "Bader charges", "method": {"name": "r²SCAN+rVV10, with Bader's analysis of the density", "program": "our DFT code", "known_error": "In our tests on over 100 crystals, our DFT code's and VASP's mean charges of an element differed by 0.01 e in the median, and by about 0.3 e at most, in perchlorates, where our DFT code's match a calculation with all the electrons."}, "notes": ["Sites are numbered by element in the order of the structure's list, and are given only where an element's atoms differ by 0.05 e or more.", "A Bader charge is not an oxidation state: in a salt it's usually smaller, and in an alloy it also counts how the atoms share the space.", "Our own script averages the atoms' charges, and gives any maximum of the density on a bond between two like atoms of a non-metal or metalloid to those atoms.", "Electrons between the atoms, as in an electride, count as an atom's unless the density has a maximum there."], "caution": "The crystal's structure or ground state is in some doubt; see the notes after the results.", "structure": {"cell": {"a": 11.149, "c": 8.341}, "sites": [["Cs", "6c", 0.1358, 0.8642, 0], ["Cs", "6c", 0.4677, 0.5323, 0.3013], ["Y", "2b", "1/3", "2/3", 0.7047], ["S", "2b", "1/3", "2/3", 0.0169], ["S", "6c", 0.2065, 0.7935, 0.6004]], "relaxed_in": "r²SCAN+rVV10", "starting_structure": "a calculated one from the Alexandria database"}, "values": {"mean_charges_e": {"Cs": 0.69, "Y": 1.88, "S": -1.47}, "charges_of_unlike_sites_e": {"Cs1": 0.63, "Cs2": 0.75}, "mean_basin_volumes_Å3": {"Cs": 43.1, "Y": 16.6, "S": 41.3}, "electrons_outside_the_atoms_per_formula_unit": 0.18}, "ground_state": {"method": "r²SCAN+rVV10", "program": "our DFT code", "energy_above_hull_meV_per_atom": 16, "magnetic_order": "none", "kind_of_order_is_decided_in_this_method": false}, "notes_on_the_results": {"notes": ["The density has maxima away from the nuclei, whose 0.18 electrons per formula unit belong to no atom.", "The remaining notes are on the crystal's structure and ground state.", "A rougher run with a net moment of 2 μB held in the primitive cell lay 9.0 meV per atom lower, so a state with moments probably lies lower.", "The ground state's Fermi level lies about 0.6 eV above a gap of about 2.6 eV, with 2 electrons between them for every 22 atoms."]}, "run_times": {"this_property": ["Our DFT code, r²SCAN+rVV10 single point with Bader charges (22 atoms, 150 k-points): 37 s on 16 vCPUs (Intel Xeon)."]}}